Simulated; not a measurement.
{"formula": "TaW7", "space_group": "Im-3m", "property": "phonon-limited electrical resistivity", "method": {"name": "Harmonic phonons and their coupling to the electrons by linear response in r²SCAN, without spin–orbit coupling, and then the Boltzmann equation, whose result our own script scales to the converged plasma energy", "program": "dft", "known_error": "In our tests it gave 0.35 to 1.6 times the measured resistivities of 37 compounds, and typically 0.85 times."}, "notes": ["The resistivity is the ordered model's. Scattering by disorder is left out, and can far outweigh the phonons', so the disordered alloy's may be many times higher.", "The mesh of phonons stands for a supercell 11 Å wide. The electrons' smearing of 0.4 eV, with which the phonons were calculated, can hide a weak charge-density wave.", "The wire is a square one along an edge of the cubic cell, whose walls scatter every electron diffusely. Wires in other directions may differ: in our two tests on cubic metals, they gave up to 7% more in NiAl, and about twice as much in ReO₃.", "Spin–orbit coupling is left out, which may matter with Ta and W.", "In our tests on 20 superconductors, λ in r²SCAN was typically 1.5 times the value inferred from experiment."], "caution": "Some of these results are doubtful; see the notes after them.", "values": {"resistivity_300K_microohm_cm": 4.4, "resistivity_rise_300K_percent_per_K": 0.37, "resistivity_77K_microohm_cm": 0.58, "resistivity_of_8nm_wire_along_best_of_three_axes_300K_microohm_cm": 19, "current_weighted_mean_free_path_300K_nm": 25, "drude_lifetime_300K_fs": 23, "electronic_thermal_conductivity_by_wiedemann_franz_300K_W_per_m_K": 170, "plasma_energy_eV": 7.0, "root_mean_square_fermi_speed_1e6_m_per_s": 0.94, "states_of_both_spins_at_fermi_level_per_eV_per_atom": 0.34, "electron_phonon_coupling_lambda": 0.2, "transport_electron_phonon_coupling": 0.2, "phonon_energy_below_which_half_of_the_transport_coupling_lies_meV": 21, "phonon_energy_below_which_half_of_the_resistivity_at_77K_lies_meV": 20}, "structure": {"cell": {"a": 6.361}, "sites": [["Ta", "2a", 0, 0, 0], ["W", "6b", 0, 0.5, 0.5], ["W", "8c", 0.25, 0.25, 0.25]], "relaxed_in": "r²SCAN", "starting_structure": "an ordered model of a disordered alloy, made by putting other elements into a structure from the Materials Project or the Crystallography Open Database and relaxing it with the learned potential PET-OMat"}, "ground_state": {"method": "r²SCAN", "program": "dft", "energy_above_hull_meV_per_atom": 2, "magnetic_order": "none"}, "notes_on_the_results": {"notes": ["In μΩ cm, the resistivity is 1207 times the transport coupling, λ_tr, over the square of the plasma energy in eV, times 0.95 for how fully 300 K excites the phonons, and times 0.94 for the rest: the current favours the states that scatter least, and the bands change within kT of the Fermi level. The rise with temperature and the value at 77 K are by Ziman's formula, which at 77 K lay 10 to 80% above the full Boltzmann equation in our tests.", "The mean free path isn't scaled to the converged plasma energy, and its convergence with the mesh for the Fermi surface wasn't checked. With an eighth of the points on the mesh for the Fermi surface, the resistivity comes out 1% lower, and the wire's differs by 10%. The full mesh's density of states is within 3% of the converged one. The phonons' own mesh wasn't refined."]}, "run_times": {"this_property": ["r²SCAN single point, 2 runs (8 atoms): 8 s (4×4×4 k-mesh) and 8 s (9×9×9 k-mesh) on 4 vCPUs.", "r²SCAN relaxation (8 atoms, 7×7×7 k-mesh, 4 steps): 7 s on 4 vCPUs (AMD EPYC).", "r²SCAN DFPT electron–phonon coupling with its ground state, Boltzmann resistivity and Eliashberg equations (8 atoms, 6×6×6 k-mesh, 2×2×2 q-mesh, 16×16×16 fine k- and q-mesh): 19 min on 16 vCPUs (AMD EPYC).", "Together these used 5.0 vCPU-hours."]}}